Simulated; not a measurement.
{"formula": "SmCoSi", "space_group": "P4/nmm", "property": "magnetic ordering temperature, exchange couplings and magnons", "method": {"name": "r²SCAN linear response, with a classical Monte Carlo", "program": "Our DFT code and UppASD 6.0.2"}, "notes": ["These values belong to the calculated collinear order, which may well not be the real one, and another order would have others.", "The spins are turned slightly, with all the electrons free to relax, and the energy is mapped on E = −Σ J e·e over pairs of unit vectors, so a positive J favours parallel spins.", "The Curie–Weiss temperature is much rougher than an ordering temperature, and can have the wrong sign where couplings compete.", "A coupling's neighbours are the number of such pairs that an atom of its first site has, on average.", "The remaining notes are on the crystal's structure and ground state.", "Sm is calculated as trivalent, with its 4f electrons held in the core, so their moment and levels are left out. Its PAW file is pslibrary's, regenerated with an added f projector that was set by agreement with VASP.", "r²SCAN can give a metal moments that are too large, or that the real one lacks, and can choose the wrong order."], "caution": "Some of these results are doubtful; see the notes after them.", "values": {"neel_temperature_without_4f_moments_K": 56, "mean_field_temperature_without_4f_moments_K": 84, "curie_weiss_temperature_without_4f_moments_K": -129, "model_keeps_the_order": true, "magnon_bandwidth_meV": 396, "fastest_magnon_speed_km_per_s": 96, "slowest_magnon_speed_km_per_s": 63, "mean_spins_with_what_they_induce_μB": {"Co": 0.61}, "chief_couplings": [{"pair": "Co–Co", "distance_Å": 2.85, "neighbours": 2, "spins": "opposed", "J_meV": -17.7}, {"pair": "Co–Co", "distance_Å": 2.85, "neighbours": 2, "spins": "parallel", "J_meV": 15.4}, {"pair": "Co–Co", "distance_Å": 4.03, "neighbours": 4, "spins": "opposed", "J_meV": -4.0}, {"pair": "Co–Co", "distance_Å": 5.7, "neighbours": 2, "spins": "parallel", "J_meV": 2.5}, {"pair": "Co–Co", "distance_Å": 5.7, "neighbours": 2, "spins": "parallel", "J_meV": -0.1}, {"pair": "Co–Co", "distance_Å": 6.37, "neighbours": 4, "spins": "opposed", "J_meV": -1.7}, {"pair": "Co–Co", "distance_Å": 6.37, "neighbours": 4, "spins": "parallel", "J_meV": -0.8}, {"pair": "Co–Co", "distance_Å": 8.06, "neighbours": 4, "spins": "parallel", "J_meV": -1.2}, {"pair": "Co–Co", "distance_Å": 8.86, "neighbours": 4, "spins": "parallel", "J_meV": 0.44}, {"pair": "Co–Co", "distance_Å": 8.86, "neighbours": 4, "spins": "parallel", "J_meV": 0.03}]}, "structure": {"origin_choice": 2, "cell": {"a": 4.03, "c": 6.784}, "sites": [["Sm", "2c", 0.25, 0.25, 0.3116], ["Co", "2a", 0.75, 0.25, 0], ["Si", "2c", 0.25, 0.25, 0.8243]], "relaxed_in": "r²SCAN", "starting_structure": "a calculated one from the Materials Project"}, "measured": ["The measured magnetic order of its Sm atoms is antiferromagnetic, by magnetic susceptibility, at low temperature (Welter et al., Journal of Alloys and Compounds, 1994). The calculation holds the 4f electrons of Sm in the core, and so leaves out their moments.", "The measured Néel temperature of its Sm atoms is 15 ± 3 K, by magnetic susceptibility (Welter et al., Journal of Alloys and Compounds, 1994). The calculation holds the 4f electrons of Sm in the core, and so leaves out their moments.", "A real order can be non-collinear, or repeat over a longer distance than any of the few arrangements that are calculated."], "ground_state": {"method": "r²SCAN", "program": "our DFT code", "energy_above_hull_meV_per_atom": 0, "magnetic_order_without_4f_moments": "antiferromagnetic"}, "notes_on_the_results": {"notes": ["The state that began with all its spins parallel has moments of quite other sizes, and lies 13 meV per spin above this order in r²SCAN, which is far less than in the model. So its spins don't follow the model, and none of these values can be relied on.", "In this calculation it is a metal. The 4f spins of Sm are left out, since those electrons are held in the core. So these results are for the other spins alone. In the real crystal the 4f spins couple to those, which can change the order, its temperature and its magnons, most where the other spins' own couplings are weak.", "All of one atom's couplings add up to: Co +91.8 meV. In such a sum each counts as positive where it favours this order. The model fades them out between 12 and 24 Å, and each sum is of the faded ones, though the chief couplings are given whole. Pairs that the crystal's symmetry relates have different couplings in this order, which no Heisenberg model on a rigid lattice would give. One cause may be that the order strains the cell, so that the pairs' lengths differ from those listed by up to 0.05 Å. The couplings are therefore averaged for all but the magnons, and then add up to: Co +21.7 meV. In the model, parallel spins lie 28 meV per spin above this order, with the structure held.", "In the model this order is stable against every small turn, so no spiral, canting or other order lies lower.", "Moments this small change their size as they turn, which the model leaves out, so the temperatures may be wrong by a factor of two or more. Couplings that oppose this order cancel 44% of those that favour it. The Monte Carlo's figure is sensitive to errors in that share.", "The magnons are from linear spin-wave theory without anisotropy. The higher magnons would be broadened by the electrons' spin flips. The model holds these small moments at a fixed size, so its magnons may be far off.", "The response is on a k-mesh of 432 points, with a smearing of 0.1 eV.", "A metal's distant couplings converge slowly. In our test on 142 metals of up to 16 atoms, by the force theorem, a k-mesh 1.5 times as fine, with the couplings faded out by 36 Å, changed the mean-field temperature by a median 1%. It changed those stiffnesses and magnon speeds that we would give as values by a median 3%, and one in ten by over 14%, and it reversed the order's stability against small turns in 9 of the metals.", "The remaining notes are on the crystal's structure and ground state.", "Learned potentials relaxed some other structures of this formula and put them higher, and DFT didn't calculate them, so one may still be lower.", "In its magnetic order, a distortion strains the crystal by up to 0.9%, which is averaged out in the structure that is given."]}, "run_times": {"this_property": ["Our DFT code, r²SCAN single point (12 atoms, 72 k-points, spin-polarised, light settings): 19 s on 4 vCPUs (AMD EPYC).", "Our DFT code, r²SCAN single point with exchange couplings (12 atoms, 432 k-points, spin-polarised): 5.0 min on 16 vCPUs (Intel Xeon).", "UppASD, classical Heisenberg Monte Carlo temperature scan with the model's ground state and spin waves (4 spins and 2,108 couplings per cell, supercells of some thousands of spins): 7.0 min on 2 vCPUs (AMD EPYC).", "Together these used 96 vCPU-minutes."]}}